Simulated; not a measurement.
{"formula": "In5S5Br", "space_group": "Pmn2_1", "property": "Seebeck coefficient against doping and temperature", "of": {"carriers": "electrons"}, "method": {"name": "Boltzmann equation at a constant relaxation time, on r²SCAN's bands with spin–orbit coupling", "program": "The DFT code and BoltzTraP2 26.3.1", "known_error": "In our only tests with gaps over 1 eV in r²SCAN, on three oxides and TiCoSb, whose gaps reach 2.2 eV, it fell short of all 14 measured coefficients, typically by a third. Our checks add no k-points between the lines that a note describes, so a value can occasionally be off by several times what they show, above all where many bands cross near an edge, as in a supercell."}, "notes": ["Each mass is that of one parabolic band with as many electrons and the same conductivity or Seebeck coefficient.", "The values without an axis are for grains of all orientations side by side.", "While one sign of carrier conducts, the coefficient depends on how the relaxation time changes with energy, and not on its length. The second set of values has scattering in proportion to the density of states, which in doped crystals missed measurements by more, nearly always falling short, and sometimes had the wrong sign.", "The highest power factor is sought among the dopings of 10¹⁷ to 10²¹ per cm³ that give the coefficient the carriers' own sign, and leave the Fermi level within 0.5 eV of the gap.", "Doping only moves the Fermi level in the static crystal's bands, which is crude at 10²¹ per cm³. Phonon drag and polarons are left out, and whether the crystal can be so doped or so heated isn't calculated.", "The remaining notes are on the crystal's structure and ground state.", "The gap in r²SCAN is typically 20 to 30% too narrow, by our tests."], "values": {"net_doping_per_cm3": [1e+18, 1e+19, 1e+20, 1e+21], "seebeck_coefficient_microvolt_per_K": {"300 K": [-532, -335, -149, -21], "600 K": [-605, -407, -212, -55], "900 K": [-647, -450, -254, -87]}, "seebeck_coefficient_with_scattering_by_density_of_states_microvolt_per_K": {"300 K": [-474, -281, -117, -3], "600 K": [-568, -370, -180, -14], "900 K": [-609, -412, -217, -34]}, "seebeck_coefficient_by_axis_microvolt_per_K": {"a": {"300 K": [-536, -340, -154, -26], "600 K": [-614, -416, -221, -55], "900 K": [-655, -457, -261, -82]}, "b": {"300 K": [-530, -335, -156, -15], "600 K": [-607, -409, -213, -53], "900 K": [-648, -450, -253, -89]}, "c": {"300 K": [-524, -327, -136, -4], "600 K": [-586, -388, -191, -58], "900 K": [-629, -434, -238, -98]}}, "conductivity_over_relaxation_time_1e18_per_ohm_m_s": {"300 K": [0.05, 0.49, 4.7, 27], "600 K": [0.042, 0.42, 4.0, 27], "900 K": [0.036, 0.36, 3.5, 25]}, "conductivity_over_relaxation_time_by_axis_1e18_per_ohm_m_s": {"a": {"300 K": [0.079, 0.79, 7.6, 55], "600 K": [0.071, 0.71, 6.9, 52], "900 K": [0.063, 0.63, 6.1, 46]}, "b": {"300 K": [0.028, 0.27, 2.6, 14], "600 K": [0.024, 0.24, 2.3, 14], "900 K": [0.02, 0.2, 1.9, 14]}, "c": {"300 K": [0.043, 0.42, 3.9, 12], "600 K": [0.033, 0.32, 3.0, 14], "900 K": [0.025, 0.25, 2.4, 15]}}, "undoped_seebeck_coefficient_microvolt_per_K": {"600 K": -223, "900 K": -131}, "undoped_seebeck_coefficient_with_scattering_by_density_of_states_microvolt_per_K": {"600 K": -41, "900 K": 5}, "undoped_seebeck_coefficient_by_axis_microvolt_per_K": {"a": {"600 K": -427, "900 K": -269}, "b": {"600 K": -561, "900 K": -456}, "c": {"600 K": 210, "900 K": 212}}, "undoped_conductivity_over_relaxation_time_1e18_per_ohm_m_s": {"600 K": 1.4e-05, "900 K": 0.0019}, "undoped_conductivity_over_relaxation_time_by_axis_1e18_per_ohm_m_s": {"a": {"600 K": 2.1e-05, "900 K": 0.0029}, "b": {"600 K": 6.7e-06, "900 K": 0.00082}, "c": {"600 K": 1.5e-05, "900 K": 0.002}}, "undoped_carriers_of_each_sign_per_cm3": {"600 K": 200000000000000.0, "900 K": 3e+16}, "fermi_level_above_the_conduction_band_bottom_eV": {"300 K": [-0.09, -0.03, 0.05, 0.26], "600 K": [-0.25, -0.12, 0.01, 0.25], "900 K": [-0.42, -0.24, -0.05, 0.22]}, "conductivity_mass_in_electron_masses": {"300 K": [0.57, 0.57, 0.6, 1.0], "600 K": [0.67, 0.67, 0.7, 1.1], "900 K": [0.78, 0.78, 0.81, 1.1]}, "seebeck_mass_in_electron_masses": {"300 K": [1.3, 1.3, 1.3, 0.69], "600 K": [1.2, 1.2, 1.1, 0.94], "900 K": [1.1, 1.1, 1.1, 1.0]}, "highest_power_factor_over_relaxation_time_1e10_W_per_m_K2_s": {"300 K": 10, "600 K": 19, "900 K": 26}, "doping_at_that_power_factor_per_cm3": {"300 K": 9e+19, "600 K": 2e+20, "900 K": 3e+20}, "seebeck_coefficient_at_that_power_factor_microvolt_per_K": {"300 K": -161, "600 K": -174, "900 K": -176}, "gap_of_these_bands_eV": 1.36}, "structure": {"cell": {"a": 3.954, "b": 9.14, "c": 15.134}, "sites": [["In", "2a", 0, 0.0232, 0], ["In", "2a", 0, 0.3165, 0.0474], ["In", "2a", 0, 0.3822, 0.646], ["In", "2a", 0, 0.6324, 0.8492], ["In", "2a", 0, 0.8969, 0.271], ["S", "2a", 0, 0.0638, 0.4078], ["S", "2a", 0, 0.27, 0.807], ["S", "2a", 0, 0.4434, 0.1973], ["S", "2a", 0, 0.5267, 0.4968], ["S", "2a", 0, 0.8037, 0.1067], ["Br", "2a", 0, 0.8998, 0.7054]], "relaxed_in": "r²SCAN", "starting_structure": "a measured one from the Crystallography Open Database"}, "ground_state": {"method": "r²SCAN", "program": "dft", "energy_above_hull_meV_per_atom": 6, "magnetic_order": "none"}, "notes_on_the_results": {"notes": ["The bands have a gap of 1.36 eV, against a gap of 1.37 eV without spin–orbit coupling.", "The sums count the calculated bands' states within 1.2 eV of the band edges, with BoltzTraP2's limit on the Fermi function's argument (fd._FD_XMAX) set to 60. For the second set, our script finds the mean squared velocity at each energy in bins of 0.005 meV, on up to eight randomly shifted k-meshes.", "BoltzTraP2 interpolated the bands from 590 k-points that symmetry leaves distinct, and misses further points near the edges by about 1 meV. The crystal's lattice planes lie up to 15.1 Å apart, so each k-point near a band edge was put on a line of 16 across the zone, at right angles to those planes. As a check, the sums were repeated with lines of half as many, and with a Fourier series that is smoother from one line to the next, each time with other random shifts. That changes the given tables of Seebeck coefficients and conductivities by 4% or less, with a coefficient's size taken as at least 86 μV/K and at most 500.", "The undoped values hang on the gap, and the coefficient above all on the assumption that electrons and holes have the same relaxation time. At 900 K the two sets disagree even in its sign, so the bands alone don't settle it. At 600 and 900 K they hold only for a perfect crystal, since a real one's defects can outnumber so few carriers. At 300 K so few carriers cross the gap that they aren't given."]}, "run_times": {"this_property": ["r²SCAN+SOC single point with band energies, 4 runs (22 atoms, 20 k-points): from 39 s (bands at 11 k-points) to 5.9 min (bands at 105 k-points) on 16 vCPUs, summing to 10 min.", "r²SCAN+SOC single point with band energies, 3 runs (22 atoms, 20 k-points): from 5.1 min (bands at 139 k-points) to 9.4 min (bands at 138 k-points) on 16 vCPUs (Intel Xeon), summing to 20 min.", "BoltzTraP2, band interpolation and Boltzmann transport, 3 runs (22 atoms, 24 bands): from 23 s to 27 s (both of those: 590 irreducible k-points) on 4 vCPUs (AMD EPYC), summing to 75 s.", "Together these used 8.1 vCPU-hours."]}}